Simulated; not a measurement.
{"formula": "BaMnSnF6", "space_group": "P3", "property": "electronic permittivity and Born charges", "method": {"name": "HSE06 perturbation theory, with the ions held, on the structure from r²SCAN+U (U = 1.7 eV on Mn), in its magnetic order and averaged over that order's domains", "program": "dft", "known_error": "In our tests of HSE06 on 15 magnetic insulators, beside four in which it gave no value or didn't finish, the electronic permittivity was typically 6% from the measured one, and no crystal's mean error was much over 10%, except in two compounds of Eu, whose values were 20 and 51% too high."}, "notes": ["The indices and the reflectance, at normal incidence, hold well below the gap and above the vibrations, and the polarisability is by Clausius and Mossotti's relation. A single permittivity is a mean over directions, and the single index and the reflectance follow from the mean electronic permittivity. The principal indices are listed lowest first, and the birefringence is their spread.", "Tensors have x along a and y in the plane of a and b, and a Born tensor is that of the atom at its site's listed position, with a row for each direction of the field. An element's sites are numbered in the structure's order.", "The structure's stability wasn't tested in HSE06.", "The values leave out spin–orbit coupling.", "The remaining notes are on the crystal's structure and ground state.", "In our tests on five chlorides and bromides, the gap in r²SCAN with a U was up to 1.5 eV too narrow. We have tested no fluoride, whose gap may be several eV too narrow.", "r²SCAN+U can choose the wrong magnetic order, or give one to a crystal that really has none."], "caution": "The crystal's structure or ground state is in some doubt; see the notes after the results.", "values": {"electronic_permittivity": 2.68, "refractive_index": 1.64, "principal_refractive_indices": [1.595, 1.656, 1.656], "birefringence": 0.061, "reflectance_below_the_gap": 0.058, "electronic_polarisability_Å3_per_formula_unit": 12.0, "electronic_permittivity_tensor": [[2.74, 0, 0], [0, 2.74, 0], [0, 0, 2.55]], "born_charges_e": [{"site": "Ba", "mean": 2.73, "tensor": [[2.62, -0.02, 0], [0.02, 2.62, 0], [0, 0, 2.93]]}, {"site": "Mn", "mean": 2.39, "tensor": [[2.77, -0.04, 0], [0.04, 2.77, 0], [0, 0, 1.63]]}, {"site": "Sn", "mean": 2.96, "tensor": [[3.07, 0.03, 0], [-0.03, 3.07, 0], [0, 0, 2.75]]}, {"site": "F1", "mean": -1.35, "tensor": [[-1.38, -0.13, 0.18], [-0.19, -1.54, -0.15], [0.14, -0.18, -1.13]]}, {"site": "F2", "mean": -1.34, "tensor": [[-1.06, -0.16, -0.24], [-0.11, -1.66, -0.36], [-0.21, -0.29, -1.31]]}]}, "structure": {"cell": {"a": 6.056, "c": 4.402}, "sites": [["Ba", "1a", 0, 0, 0], ["Mn", "1b", "1/3", "2/3", 0.3502], ["Sn", "1c", "2/3", "1/3", 0.4294], ["F", "3d", 0.0827, 0.7726, 0.5275], ["F", "3d", 0.4547, 0.0252, 0.0979]], "relaxed_in": "r²SCAN+U (U = 1.7 eV on Mn)", "starting_structure": "a calculated one from the Alexandria database"}, "ground_state": {"method": "r²SCAN+U", "program": "dft", "energy_above_hull_meV_per_atom": 53, "magnetic_order": "antiferromagnetic", "kind_of_order_is_decided_in_this_method": false}, "notes_on_the_results": {"notes": ["The remaining notes are on the crystal's structure and ground state.", "The magnetic order is undecided, since the lowest states are too close to rank with confidence.", "The gap depends on the order: in r²SCAN+U and on the same k-points, another state, with a net moment of 5.0 μB per formula unit, has a gap that is 0.05 eV narrower."]}, "run_times": {"this_property": ["HSE06 single point (18 atoms, 12 k-points, spin-polarised): 22 s on 16 vCPUs (AMD EPYC).", "HSE06 DFPT permittivity and Born charges with their ground state (18 atoms, 12 k-points, further k-points of its own for the field's response, spin-polarised): 4.5 min on 16 vCPUs (AMD EPYC).", "Together these used 77 vCPU-minutes."]}}